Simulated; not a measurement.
{"formula": "Ba5Nb3O3F20", "space_group": "P6_3/m", "property": "phonon spectrum", "method": {"name": "harmonic phonons by finite displacements in r²SCAN", "program": "The DFT code for the forces and phonopy 4.13 for the interpolation, with our own scripts for the force constants and sums", "known_error": "In our tests of r²SCAN on magnetic insulators, mostly with a U, the highest optical frequency at Γ, without any longitudinal shift, was typically 1% from the measured one and at worst 35% (17 crystals), and the entropy, which lacks the spins' part, up to 22% too low (4)."}, "notes": ["The force constants are from frozen waves at 4 distinct wavevectors, on a superlattice that is at least 15 Å across.", "The LO–TO splitting is from Born charges and ε∞ found by perturbation theory with PBEsol, on the crystal as relaxed in PBEsol, so the longitudinal modes and the highest frequency are less sure than the rest.", "The optical frequencies at Γ are without the shift of the longitudinal modes.", "The sums over the modes are given whether or not the crystal survives to each temperature, and leave out anharmonicity, thermal expansion and the spins' part.", "An instability between the calculated wavevectors could be missed, as could a weak one to a uniform strain.", "The Debye temperature is that of a Debye spectrum with the same mean frequency, and can lie far from the usual one, which rests on the sound waves.", "The dispersion's lines are in the reciprocal axes of the conventional cell, and run from Γ up to the wave that doubles the primitive cell. A point with * is interpolated, which is least sure for the lowest branches, and can make a real mode imaginary. At ζ = 0 the longitudinal modes have their shift for that direction. Only the lowest and the highest modes are listed, and … stands for the rest.", "The remaining notes are on the crystal's structure and ground state.", "Where the moments lie on non-metals, the gap in r²SCAN can be far narrower than a hybrid functional's.", "r²SCAN can choose the wrong magnetic order, or give one to a crystal that really has none."], "caution": "The crystal's structure or ground state is in some doubt; see the notes after the results.", "values": {"has_imaginary_modes": false, "highest_frequency_cm-1": 919, "optical_frequencies_at_gamma_cm-1": [35, 35, 43, 45, 61, 61, 61, 61, 64, 64, 64, 65, 65, 68, 72, 72, 73, 73, 79, 79, 86, 86, 90, 90, 91, 91, 94, 94, 94, 95, 95, 96, 100, 105, 108, 108, 108, 109, 109, 111, 111, 113, 113, 114, 116, 116, 118, 119, 124, 124, 125, 125, 126, 134, 136, 136, 139, 139, 139, 139, 141, 141, 143, 150, 150, 153, 153, 153, 153, 153, 156, 156, 162, 162, 162, 165, 167, 167, 173, 173, 183, 186, 194, 195, 195, 203, 207, 207, 207, 207, 214, 228, 228, 229, 233, 233, 241, 277, 277, 279, 280, 280, 281, 284, 286, 287, 287, 291, 291, 297, 297, 301, 317, 318, 318, 321, 324, 324, 325, 325, 330, 330, 330, 342, 342, 344, 345, 348, 351, 351, 352, 353, 353, 364, 364, 365, 365, 369, 371, 400, 408, 409, 409, 413, 413, 421, 422, 423, 427, 427, 427, 428, 428, 428, 428, 429, 429, 434, 447, 451, 451, 458, 458, 473, 483, 488, 489, 489, 494, 494, 509, 540, 540, 541, 541, 548, 574, 896, 896, 896, 896, 898, 912], "highest_longitudinal_frequency_at_gamma_cm-1": 917, "frequencies_at_zone_boundary_cm-1": {"M": [26, 33, 36, 37, 37, 37, 45, 50, 54, 55, 56, 59, 64, 64, 65, 66, 69, 73, 76, 78, 80, 82, 83, 85, 86, 89, 89, 89, 91, 93, 94, 94, 95, 98, 98, 99, 103, 106, 107, 108, 108, 109, 110, 111, 111, 113, 113, 114, 117, 117, 118, 118, 122, 127, 129, 133, 134, 137, 138, 138, 139, 141, 141, 142, 145, 148, 148, 150, 150, 151, 153, 155, 156, 156, 157, 157, 165, 166, 167, 171, 174, 176, 176, 181, 188, 192, 195, 198, 202, 204, 204, 209, 212, 213, 228, 230, 233, 233, 237, 240, 276, 278, 278, 282, 283, 284, 284, 285, 287, 288, 288, 292, 298, 299, 299, 318, 319, 319, 320, 321, 323, 326, 327, 328, 338, 340, 342, 342, 343, 344, 346, 348, 350, 354, 356, 357, 359, 360, 368, 368, 375, 389, 400, 405, 409, 411, 414, 415, 422, 424, 424, 427, 427, 427, 428, 428, 429, 429, 429, 429, 433, 447, 450, 453, 459, 478, 484, 486, 487, 488, 488, 496, 498, 507, 537, 541, 542, 551, 556, 576, 894, 894, 896, 897, 917, 919], "A": [38, 38, 38, 38, 53, 53, 59, 59, 59, 59, 69, 69, 74, 74, 74, 74, 74, 74, 82, 82, 85, 85, 85, 85, 89, 89, 89, 89, 90, 90, 91, 91, 95, 95, 95, 95, 101, 101, 101, 101, 103, 103, 113, 113, 116, 116, 117, 117, 117, 117, 127, 127, 127, 127, 131, 131, 133, 133, 133, 133, 138, 138, 138, 138, 142, 142, 153, 153, 153, 153, 155, 155, 155, 155, 161, 161, 165, 165, 165, 165, 178, 178, 186, 186, 187, 187, 187, 187, 205, 205, 205, 205, 208, 208, 230, 230, 230, 230, 237, 237, 278, 278, 278, 278, 279, 279, 287, 287, 291, 291, 291, 291, 309, 309, 309, 309, 316, 316, 328, 328, 328, 328, 337, 337, 342, 342, 342, 342, 342, 342, 350, 350, 350, 350, 354, 354, 360, 360, 360, 360, 369, 369, 401, 401, 405, 405, 405, 405, 422, 422, 422, 422, 423, 423, 424, 424, 432, 432, 432, 432, 440, 440, 444, 444, 444, 444, 480, 480, 510, 510, 510, 510, 542, 542, 542, 542, 542, 542, 555, 555, 895, 895, 895, 895, 903, 903], "L": [42, 42, 46, 46, 51, 51, 54, 54, 58, 58, 66, 66, 70, 70, 74, 74, 78, 78, 82, 82, 83, 83, 86, 86, 88, 88, 91, 91, 92, 92, 94, 94, 96, 96, 99, 99, 100, 100, 103, 103, 105, 105, 108, 108, 111, 111, 113, 113, 121, 121, 127, 127, 129, 129, 130, 130, 135, 135, 136, 136, 137, 137, 141, 141, 143, 143, 149, 149, 151, 151, 153, 153, 156, 156, 160, 160, 163, 163, 168, 168, 174, 174, 187, 187, 188, 188, 188, 188, 204, 204, 206, 206, 208, 208, 230, 230, 233, 233, 235, 235, 276, 276, 280, 280, 282, 282, 285, 285, 290, 290, 293, 293, 309, 309, 312, 312, 313, 313, 327, 327, 328, 328, 336, 336, 338, 338, 342, 342, 347, 347, 349, 349, 351, 351, 355, 355, 361, 361, 363, 363, 365, 365, 401, 401, 402, 402, 404, 404, 422, 422, 422, 422, 423, 423, 424, 424, 431, 431, 432, 432, 438, 438, 445, 445, 459, 459, 471, 471, 509, 509, 514, 514, 528, 528, 539, 539, 552, 552, 555, 555, 893, 893, 896, 896, 907, 907]}, "dispersion_cm-1": {"(ζ, 0, 0)": {"ζ = 0": [0, 0, 0, 35, 35, 43, 45, 61, 61, 61, 61, 64, 64, 64, 65, 66, 68, 72, 72, 73, 73, 79, "…", 896, 896, 896, 898, 912, 917], "ζ = 1/4*": [15, 19, 33, 34, 36, 43, 44, 52, 56, 56, 58, 60, 63, 65, 66, "…", 896, 896, 897, 915, 918], "ζ = 1/2": [26, 33, 36, 37, 37, 37, 45, 50, 54, 55, 56, 59, 64, 64, 65, "…", 894, 896, 897, 917, 919]}, "(ζ, ζ, 0)": {"ζ = 0": [0, 0, 0, 35, 35, 43, 45, 61, 61, 61, 61, 64, 64, 64, 65, 66, 68, 72, 72, 73, 73, 79, "…", 896, 896, 896, 898, 912, 917], "ζ = 1/3*": [32, 32, 32, 39, 40, 40, 41, 41, 55, 55, 55, 62, 62, 69, 69, 69, 69, 73, 77, 77, 80, 82, 82, "…", 576, 893, 896, 896, 896, 918, 918], "ζ = 1/2": [26, 33, 36, 37, 37, 37, 45, 50, 54, 55, 56, 59, 64, 64, 65, "…", 894, 896, 897, 917, 919]}, "(0, 0, ζ)": {"ζ = 0": [0, 0, 0, 35, 35, 43, 48, 61, 61, 61, 61, 64, 64, 64, 65, 65, 68, 72, 72, 73, 73, 79, 79, "…", 574, 896, 896, 896, 896, 898, 912], "ζ = 1/4*": [20, 20, 44, 45, 45, 50, 54, 57, 57, 61, 61, 66, 67, 70, 70, 72, 73, 73, 74, 74, 79, 81, "…", 566, 895, 895, 895, 895, 899, 909], "ζ = 1/2": [38, 38, 38, 38, 53, 53, 59, 59, 59, 59, 69, 69, 74, 74, 74, 74, 74, 74, 82, 82, 85, 85, 85, 85, 89, 89, 89, 89, 90, 90, 91, 91, 95, 95, 95, 95, 101, 101, 101, 101, 103, 103, 113, 113, "…", 542, 542, 542, 542, 542, 542, 555, 555, 895, 895, 895, 895, 903, 903]}}, "density_of_states": {"bin_width_cm-1": 50, "percent_of_modes": [3, 16, 17, 11, 6, 7, 11, 6, 11, 3, 4, 2, 0, 0, 0, 0, 0, 2, 1]}, "mean_frequency_cm-1": 264, "mean_frequency_by_element_cm-1": {"Ba": 97, "Nb": 276, "O": 434, "F": 279}, "debye_temperature_of_the_mean_frequency_K": 507, "widest_gap_cm-1": 316, "branch_groups": [{"branches": 94, "range_cm-1": [0, 214], "kinetic_energy_percent": {"F": 54, "Ba": 31}}, {"branches": 6, "range_cm-1": [228, 241], "kinetic_energy_percent": {"F": 88}}, {"branches": 42, "range_cm-1": [275, 390], "kinetic_energy_percent": {"F": 74, "O": 15, "Nb": 11}}, {"branches": 38, "range_cm-1": [398, 576], "kinetic_energy_percent": {"F": 87, "Nb": 10}}, {"branches": 6, "range_cm-1": [892, 919], "kinetic_energy_percent": {"O": 85, "Nb": 13}}], "zero_point_energy_meV_per_atom": 49.1, "vibrational_free_energy_meV_per_atom": {"50 K": 49, "100 K": 45, "200 K": 31, "298 K": 7, "600 K": -106, "1000 K": -313}, "vibrational_entropy_J_per_K_mol_atoms": {"50 K": 3.1, "100 K": 9.0, "200 K": 19.4, "298 K": 27.4, "600 K": 43.2, "1000 K": 55.6}, "isochoric_heat_capacity_J_per_K_mol_atoms": {"50 K": 5.7, "100 K": 11.7, "200 K": 18.3, "298 K": 21.2, "600 K": 23.8, "1000 K": 24.5}, "isochoric_specific_heat_at_298_K_J_per_g_K": 0.471, "mean_on_site_force_constant_N_per_m": {"Ba": 97, "Nb": 653, "O": 266, "F": 110}, "rms_displacement_along_one_axis_at_298_K_Å": {"Ba": 0.105, "Nb": 0.088, "O": 0.123, "F": 0.131}, "rms_displacement_along_one_axis_at_0_K_Å": {"Ba": 0.04, "Nb": 0.036, "O": 0.066, "F": 0.068}, "rms_displacement_by_axis_at_298_K_Å": {"Ba": {"c": 0.106, "perpendicular to c": 0.105}, "Nb": {"c": 0.093, "perpendicular to c": 0.085}, "O": {"c": 0.157, "perpendicular to c": 0.102}, "F": {"c": 0.121, "perpendicular to c": 0.136}}}, "structure": {"cell": {"a": 11.837, "c": 7.898}, "sites": [["Ba", "2b", 0, 0, 0], ["Ba", "2c", "1/3", "2/3", 0.25], ["Ba", "6h", 0.4475, 0.0912, 0.25], ["Nb", "6h", 0.0462, 0.7177, 0.25], ["O", "6h", 0.418, 0.3064, 0.25], ["F", "4f", "1/3", "2/3", 0.6261], ["F", "6h", -0.0177, 0.8476, 0.25], ["F", "6h", 0.1581, 0.4067, 0.25], ["F", "12i", 0.0583, 0.7809, 0.0129], ["F", "12i", 0.1034, 0.6104, 0.0976]], "relaxed_in": "r²SCAN", "starting_structure": "a calculated one from the Materials Project"}, "ground_state": {"method": "r²SCAN", "program": "dft", "energy_above_hull_meV_per_atom": 52, "magnetic_order": "ferromagnetic", "kind_of_order_is_decided_in_this_method": false}, "notes_on_the_results": {"notes": ["The zone's boundary is listed only where a wave doubles the cell. The softest mode there has 52% of its kinetic energy on Ba, 25% on F and 21% on Nb, and moves the atoms mostly along c.", "The forces are those of its calculated ferromagnetic order at 0 K.", "The remaining notes are on the crystal's structure and ground state.", "The magnetic order is undecided, since the lowest states are too close to rank with confidence.", "The gap depends on the order: in r²SCAN and on the same k-points, another state, with opposed spins and no net moment, has a gap that is 0.11 eV wider."]}, "run_times": {"this_property": ["r²SCAN single point, 158 runs (spin-polarised): from 79 s (62 atoms, 48 k-points) to 16 min (124 atoms, 24 k-points) on 16 vCPUs, summing to 14 h.", "PBEsol single point, 3 runs (62 atoms, spin-polarised): from 19 s (12 k-points) to 40 s (96 k-points) on 16 vCPUs, summing to 83 s.", "PBEsol relaxation (62 atoms, 36 k-points, spin-polarised, 8 steps): 54 s on 16 vCPUs (Intel Xeon).", "PBEsol single point with band energies, 3 runs (62 atoms, 80 k-points, spin-polarised): from 39 s (bands at 27 k-points) to 1.8 min (bands at 49 k-points) on 16 vCPUs, summing to 4.0 min.", "PBEsol DFPT permittivity and Born charges with their ground state (62 atoms, 80 k-points, further k-points of its own for the field's response, spin-polarised): 3.1 min on 16 vCPUs (AMD EPYC).", "phonopy, phonon spectrum and thermal properties from given force constants (62 atoms): 47 s on 4 vCPUs (Intel Xeon).", "phonopy, phonon density of states from given force constants (62 atoms): 5 s on 4 vCPUs (Intel Xeon).", "phonopy, phonon dispersion from given force constants (62 atoms): 6 s on 4 vCPUs (Intel Xeon).", "Together these used 230 vCPU-hours."]}}